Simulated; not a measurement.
{"material": "amorphous Ge₄₀Si₁₂Te₂₈Se₂₀", "family": "infrared chalcogenide glasses", "design": {"base": "Ge", "second": "Te", "second_percent": 28, "third": "Se", "third_percent": 20, "fourth": "Si", "fourth_percent": 12}, "nominal_atomic_percent": {"Ge": 40.0, "Se": 20.0, "Si": 12.0, "Te": 28.0}, "method": "A learned potential (a NEP) cooled 6 melts of about 100 atoms (starting temperature 1200 K) at 0.7 K/ps, under 0.3 GPa, and another, PET-MAD, annealed them. r²SCAN+rVV10 then relaxed each glass's atoms and volume at 0 K. The melts were cooled under a load, which was chosen to bring six trial glasses near their measured densities. So fast a quench leaves more disorder than a real glass has, and the composition may really crystallise or unmix. VASP then calculated the cells in r²SCAN+rVV10 at one k-point, without spin. A cell counts as relaxed if no force is over 0.15 eV/Å. A learned potential proposes how the ions follow a strain or a field, and directions in which it slides are pinned. That can leave one cell's modulus a fifth too high. The moduli are Voigt's averages, an upper bound. Neighbours are counted within 0.4 Å of the sum of their covalent radii but not across four-membered rings, and their means are over the atoms. The mean bond length averages each kind of bond's median. The formation energy is from the elements' crystals and molecules, whose runs had their own cutoff and k-meshes, with no correction. The electrons' responses are plain r²SCAN's. The spectrum is of independent electrons on a finer mesh, with the empty bands raised by HSE06's shift. Tauc's line is fitted where α is 100,000 to 400,000 per cm. The index is at 1550 nm, from that spectrum alone. The index leaves out the defects' absorption, below the Tauc gap or under 0.25 eV in r²SCAN. From that cut up to the foot of the range of Tauc's fit, or to 0.2 eV above the cut if that is higher, ε₂ is capped by a curve of Tauc's form, (1 − cut/E)², which is scaled to meet the spectrum there, so that ε₂ falls to zero with no step. That shape is a choice. The index's standard error holds the cut and the cap still. A nearly gapless cell's index can be a fifth from the others'.", "check_against_measurements": {"summary": "Against measurements on chalcogenide films and glasses, this method's mean error, and its root-mean-square error in a change, were: density 3% low and 4% (32 cases, and 1 with no value); Young's modulus 14% low and 20% (32 cases); index 7% high and 11% (18 cases); dielectric constant κ 4% high and 24% (8 cases, and 2 with no value); Tauc gap 22% low and 29% (27 cases). Over amorphous materials of all sorts, they were 1% high and 2% for 50 bond lengths, and 1% high and 13% for 53 coordination numbers. Between like materials the Tauc gap did no better than predicting no change. There were too few cases to judge dielectric constant κ. No formation energy or thermal conductivity was compared. The check didn't have the cap on the spectrum, so the errors with that are untested.", "properties": {"density": {"bar": "met", "least_change_taken_as_resolved": "10%"}, "Young's modulus": {"bar": "missed, with an error in a change of 20%, against a bar of 13% and 44% for predicting no change", "least_change_taken_as_resolved": "22%"}, "refractive index": {"bar": "missed, with an error in a change of 11%, against a bar of 3.5% and 22% for predicting no change", "least_change_taken_as_resolved": "13%"}, "mean bond length": {"bar": "missed, with an error in a change of 2.7% among films, against a bar of 2% and 22% for predicting no change", "least_change_taken_as_resolved": "4%"}, "mean coordination number": {"bar": "missed, with an error in a change of 13% (15% among films), against a bar of 10% and 69% for predicting no change", "least_change_taken_as_resolved": "17%"}}, "failed": {"Tauc gap, between like materials": "an error in a change of 29%, against a bar of 9% and 24% for predicting no change"}}, "density_g_per_cm3": {"mean": 4.846, "standard_error": 0.02, "cells": 6}, "youngs_modulus_gpa": null, "refractive_index": {"mean": 3.759, "standard_error": 0.023, "cells": 4}, "static_dielectric_constant": {"mean": 20.344, "standard_error": 0.324, "cells": 4}, "tauc_gap_ev": {"mean": 0.786, "standard_error": 0.024, "cells": 4}, "mean_coordination": {"mean": 3.017, "standard_error": 0.01, "cells": 6}, "mean_bond_length_angstrom": {"mean": 2.54, "standard_error": 0.006, "cells": 6}, "formation_energy_ev_per_atom": {"mean": -0.026, "standard_error": 0.004, "cells": 6}, "reuss_lower_bound_on_youngs_modulus_gpa": null, "neighbours": {"Ge": {"Ge": {"number": 1.433, "median_distance_angstrom": 2.51}, "Se": {"number": 0.646, "median_distance_angstrom": 2.482}, "Si": {"number": 0.258, "median_distance_angstrom": 2.428}, "Te": {"number": 1.258, "median_distance_angstrom": 2.702}}, "Se": {"Ge": {"number": 1.292, "median_distance_angstrom": 2.482}, "Si": {"number": 0.892, "median_distance_angstrom": 2.302}}, "Si": {"Ge": {"number": 0.861, "median_distance_angstrom": 2.428}, "Se": {"number": 1.486, "median_distance_angstrom": 2.302}, "Si": {"number": 0.333, "median_distance_angstrom": 2.358}, "Te": {"number": 1.319, "median_distance_angstrom": 2.537}}, "Te": {"Ge": {"number": 1.798, "median_distance_angstrom": 2.702}, "Si": {"number": 0.565, "median_distance_angstrom": 2.537}}}, "spectrum": {"note": "Near and below the gap it includes the defect states that so fast a quench leaves. There one cell's transition can dominate, and so coarse a mesh can exaggerate it.", "photon_energy_ev": [0.3, 0.8, 1.3, 1.8, 2.3, 2.8, 3.3, 3.8], "epsilon_2": [0.0, 2.298, 4.567, 7.511, 9.916, 12.085, 13.48, 14.002]}, "each_cells_hse06_gap_between_levels_at_gamma_ev": [0.728, 0.82, 0.785, 0.744], "hse06_shift_of_the_spectrum_ev": 0.324, "each_cells_refractive_index": [3.826, 3.735, 3.728, 3.746], "notes_on_the_results": {"why_null": "Values of youngs_modulus_gpa and reuss_lower_bound_on_youngs_modulus_gpa that aren't known to be sound are left out.", "remarks": ["HSE06's highest filled and lowest empty levels at Γ may be a defect's.", "HSE06's shift is how much further apart it puts the six levels on each side of the gap, on average, than r²SCAN does.", "Tauc's line is fitted to the cells' mean r²SCAN spectrum of independent electrons, raised by HSE06's shift, where α is 100,000 to 400,000 cm⁻¹.", "The cells that have a spectrum have a mean density of 4.864 g/cm³.", "These cells' mean spectrum absorbs at the index's wavelength (α is about 20,000 cm⁻¹, before any cap), so that figure is the real part.", "The index depends on the place and the shape of its cut. With a linear ramp from 0.2 eV below the cut to 0.2 eV above it, in place of the cap, it would be 3.862."]}, "run_times": ["melt and quench on a learned NEP in LAMMPS, and an anneal on PET-MAD-S 1.6, 6 runs (100 atoms): 724 to 1,324 s each on 4 vCPUs (AMD EPYC, Intel Xeon).", "r²SCAN+rVV10 relaxation in VASP, 6 runs (100 atoms): 340 to 1,157 s each on 16 vCPUs (AMD EPYC, Intel Xeon).", "r²SCAN response to a field in VASP, 4 runs (100 atoms): 1,147 to 2,859 s each on 16 vCPUs (AMD EPYC, Intel Xeon).", "r²SCAN+rVV10 force constants in VASP, 4 runs (100 atoms): 585 to 946 s each on 16 vCPUs (AMD EPYC).", "r²SCAN+rVV10 elastic constants in VASP, 6 runs (100 atoms): 850 to 1,157 s each on 16 vCPUs (AMD EPYC).", "HSE06 levels in VASP, 4 runs (100 atoms): 176 to 202 s each on 16 vCPUs (AMD EPYC).", "r²SCAN optical spectrum in VASP, 4 runs (100 atoms): 540 to 704 s each on 16 vCPUs (AMD EPYC)."]}